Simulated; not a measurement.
{"formula": "BeAsBr", "space_group": "Cmcm", "property": "band gap", "method": {"name": "HSE06, without phonons or spin–orbit coupling, but for the values that name the coupling", "program": "dft", "known_error": "In our tests on 150 semiconductors to which it gave 1 to 4 eV, HSE06 missed the measured gap by 0.3 eV on average, and was up to about 1 eV too narrow in ionic ones."}, "notes": ["Coordinates of k are in the reciprocal axes of the conventional cell."], "values": {"band_gap_eV": 2.14, "gap_type": "direct", "valence_top_at": "zone-boundary point k = (0, 1, 0)", "conduction_bottom_at": "zone-boundary point k = (0, 1, 0)", "least_direct_gap_eV": 2.14, "band_gap_with_spin_orbit_eV": 2.12}, "structure": {"cell": {"a": 3.902, "b": 18.799, "c": 3.565}, "sites": [["Be", "4c", 0, 0.1026, 0.25], ["As", "4c", 0, 0.5432, 0.25], ["Br", "4c", 0, 0.8265, 0.25]], "relaxed_in": "r²SCAN+rVV10", "starting_structure": "a calculated one from the Open Quantum Materials Database"}, "ground_state": {"method": "r²SCAN+rVV10", "program": "dft", "energy_above_hull_meV_per_atom": 26, "band_gap_eV": 1.58, "magnetic_order": "none"}, "notes_on_the_results": {"notes": ["The gap with spin–orbit coupling is HSE06's, less the 0.02 eV that the coupling takes from the gap in r²SCAN on this structure.", "The remaining notes are on the crystal's structure and ground state.", "The crystal's relaxation began in space group P-1 with 6 atoms in the primitive cell, and ended within 0.03 Å of the higher symmetry of space group Cmcm."]}, "run_times": {"this_property": ["HSE06 single point with band energies (6 atoms, 72 k-points, bands at 2 k-points): 13 s on 16 vCPUs (Intel Xeon).", "r²SCAN single point, 2 runs (6 atoms): 7 s (80 k-points) and 11 s (320 k-points) on 4 vCPUs (Intel Xeon).", "r²SCAN single point with band energies, 3 runs (6 atoms, 80 k-points): from 6 s (bands at 17 k-points) to 10 s (bands at 162 k-points) on 4 vCPUs (Intel Xeon), summing to 24 s.", "r²SCAN+SOC single point with band energies (6 atoms, 80 k-points, with a search for the band edges over many further k-points): 5 s on 16 vCPUs (Intel Xeon).", "Together these used 7.6 vCPU-minutes.", "Of these, the runs added for a study of the band edges with spin–orbit coupling (methods run: r²SCAN, r²SCAN+SOC) used 4.1 vCPU-minutes.", "A calculation may also rest on runs that weren't added for it."]}}